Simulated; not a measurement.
{"formula": "Rb2CeInBr6", "space_group": "P2_1/c", "property": "magnetic ground state among collinear orders", "method": {"name": "r²SCAN+U (U = 1 eV on Ce)", "program": "dft", "known_error": "On oxides and halides of Ce and uranium we have tested it on only two measured magnets, which are too few to give its error."}, "notes": ["The moments are spins alone, and a site's is that within a sphere whose radius is about 0.4 of its atom's shortest bond.", "The electrons with a U may settle in several states, and this is the lowest that a search found in this cell. The moment on Ce is the spin alone, without the orbital moment, which opposes the spin and is usually larger.", "In our tests on UO₂, CeO₂ and CeF₃, the gap in r²SCAN+U was about 1 to 3 eV too narrow (against the measured gaps in Chen and Kaltsoyannis, J. Phys. Chem. C 126, 11426, 2022; Lukens et al., Chemical Science, 2023; and Itoh et al., Journal of Luminescence, 2009)."], "caution": "Some of these results are doubtful; see the notes after them.", "structure": {"cell": {"a": 7.949, "b": 8.668, "c": 13.684, "beta": 122.89}, "sites": [["Rb", "4e", 0.2905, 0.0856, 0.7545], ["Ce", "2a", 0, 0, 0], ["In", "2d", 0.5, 0, 0.5], ["Br", "4e", 0.1118, 0.0461, 0.2391], ["Br", "4e", 0.2347, 0.7142, 0.0663], ["Br", "4e", 0.3534, 0.1767, 0.0529]], "relaxed_in": "r²SCAN+U (U = 1 eV on Ce)", "starting_structure": "a calculated one from the Alexandria database"}, "values": {"magnetic_order": "ferromagnetic", "kind_of_order_is_decided_in_this_method": false, "net_moment_μB_per_formula_unit": 1.0, "magnetisation_T": 0.029, "site_moments_μB": {"Ce": 1.01}, "list_of_orders": [{"order": "spins opposed in all of the Ce–Ce pairs at 7.95 Å and all at 8.10 Å", "energy_meV_per_magnetic_atom": -0.1}, {"order": "spins opposed in none of the Ce–Ce pairs at 7.95 Å and half at 8.10 Å", "energy_meV_per_magnetic_atom": -0.1}, {"order": "spins opposed in all of the Ce–Ce pairs at 7.95 Å and none at 8.10 Å", "energy_meV_per_magnetic_atom": -0.1}, {"order": "spins opposed in none of the Ce–Ce pairs at 7.95 Å and all at 8.10 Å", "energy_meV_per_magnetic_atom": -0.1}, {"order": "parallel spins", "energy_meV_per_magnetic_atom": 0}]}, "ground_state": {"method": "r²SCAN+U", "program": "dft", "energy_above_hull_meV_per_atom": 31}, "notes_on_the_results": {"notes": ["By their coarse meshes of k-points, the list's energies can be several meV off.", "The magnetic order is undecided, since the lowest states are too close to rank with confidence. One of them has opposed spins and no net moment, and the values are for another. The spins lie 7.9 Å or more apart and hardly couple, so they would be paramagnetic at all but the lowest temperatures.", "This is the lowest state found from seven collinear starts. The list's distances and energies, per Ce, are from rougher runs with fewer k-points, on the structure relaxed from parallel spins. The differences below zero are too small for those runs to tell, and the lowest had no final run. The list leaves out further states, from 0.0 up."]}}